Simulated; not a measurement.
{"formula": "TiV(PO4)2", "space_group": "P1", "property": "electric field gradients and quadrupole couplings", "method": {"name": "r²SCAN+U (U = 1.4 eV on Ti and 1 eV on V)", "program": "dft", "known_error": "In our tests on 74 crystals, none a known magnet or with a U, 83 quadrupole couplings lay typically 10% from the measured ones, but small ones can be far off, and in four salts with nearly degenerate d orbitals Fe's Mössbauer splittings were mostly 1.6 to 3 times too large."}, "notes": ["The gradients are for atoms at rest. Vzz is the tensor's principal value of largest size. A coupling is the size of eQVzz/h, for the isotope's tabulated quadrupole moment Q (Stone, IAEA, INDC(NDS)-0833, 2021). A site's number counts its element's sites in the structure's order.", "The gradients are those of the magnetic state, whose order, uneven filling of the orbitals or slight distortion can give a site a gradient or an asymmetry that the structure's symmetry forbids. Where it makes a site's atoms differ, the largest is given. An NQR line leaves out the hyperfine field of that order, which would split it.", "The remaining notes are on the crystal's structure and ground state.", "In our tests on oxides, the gap in r²SCAN with a U missed measured ones by 0.5 eV on average, and was about as often too wide as too narrow.", "r²SCAN+U can choose the wrong magnetic order, or give one to a crystal that really has none.", "With a U, an order of the d orbitals can distort a crystal far more than it really does."], "caution": "Some of these results are doubtful; see the notes after them.", "values": {"sites": {"Ti1": {"Vzz_1e21_V_per_m2": -0.49, "asymmetry": 0.43, "isotope": "49Ti", "quadrupole_coupling_size_MHz": 2.95, "highest_NQR_line_MHz": 0.621}, "Ti2": {"Vzz_1e21_V_per_m2": -8.35, "asymmetry": 0.07, "isotope": "49Ti", "quadrupole_coupling_size_MHz": 49.8, "highest_NQR_line_MHz": 10.7}, "Ti3": {"Vzz_1e21_V_per_m2": 0.29, "asymmetry": 0.52, "isotope": "49Ti", "quadrupole_coupling_size_MHz": 1.74, "highest_NQR_line_MHz": 0.363}, "V1": {"Vzz_1e21_V_per_m2": -0.77, "asymmetry": 0.31, "Vzz_axis": "at 33° to its shortest bond (to O)", "isotope": "51V", "quadrupole_coupling_size_MHz": 0.969, "highest_NQR_line_MHz": 0.206}, "V2": {"Vzz_1e21_V_per_m2": 7.1, "asymmetry": 0.95, "Vzz_axis": "at 50° to its shortest bond (to O)", "isotope": "51V", "quadrupole_coupling_size_MHz": 8.93, "highest_NQR_line_MHz": 1.73}, "V3": {"Vzz_1e21_V_per_m2": -1.12, "asymmetry": 0.24, "Vzz_axis": "at 40° to its shortest bond (to O)", "isotope": "51V", "quadrupole_coupling_size_MHz": 1.4, "highest_NQR_line_MHz": 0.299}, "P1": {"Vzz_1e21_V_per_m2": -2.15, "asymmetry": 0.46}, "P2": {"Vzz_1e21_V_per_m2": -2.56, "asymmetry": 0.4}, "P3": {"Vzz_1e21_V_per_m2": -2.14, "asymmetry": 0.37}, "P4": {"Vzz_1e21_V_per_m2": -2.21, "asymmetry": 0.44}, "P5": {"Vzz_1e21_V_per_m2": -2.24, "asymmetry": 0.39}, "P6": {"Vzz_1e21_V_per_m2": -2.13, "asymmetry": 0.45}, "O1": {"Vzz_1e21_V_per_m2": 9.73, "asymmetry": 0.04, "isotope": "17O", "quadrupole_coupling_size_MHz": 6.02, "highest_NQR_line_MHz": 1.81}, "O2": {"Vzz_1e21_V_per_m2": 9.58, "asymmetry": 0.45, "isotope": "17O", "quadrupole_coupling_size_MHz": 5.93, "highest_NQR_line_MHz": 1.71}, "O3": {"Vzz_1e21_V_per_m2": 9.5, "asymmetry": 0.64, "isotope": "17O", "quadrupole_coupling_size_MHz": 5.88, "highest_NQR_line_MHz": 1.65}, "O4": {"Vzz_1e21_V_per_m2": 9.35, "asymmetry": 0.03, "isotope": "17O", "quadrupole_coupling_size_MHz": 5.78, "highest_NQR_line_MHz": 1.74}, "O5": {"Vzz_1e21_V_per_m2": 9.72, "asymmetry": 0.05, "isotope": "17O", "quadrupole_coupling_size_MHz": 6.01, "highest_NQR_line_MHz": 1.8}, "O6": {"Vzz_1e21_V_per_m2": 9.55, "asymmetry": 0.55, "isotope": "17O", "quadrupole_coupling_size_MHz": 5.91, "highest_NQR_line_MHz": 1.68}, "O7": {"Vzz_1e21_V_per_m2": 9.58, "asymmetry": 0.47, "isotope": "17O", "quadrupole_coupling_size_MHz": 5.93, "highest_NQR_line_MHz": 1.71}, "O8": {"Vzz_1e21_V_per_m2": 9.96, "asymmetry": 0.22, "isotope": "17O", "quadrupole_coupling_size_MHz": 6.16, "highest_NQR_line_MHz": 1.83}, "O9": {"Vzz_1e21_V_per_m2": 9.37, "asymmetry": 0.03, "isotope": "17O", "quadrupole_coupling_size_MHz": 5.8, "highest_NQR_line_MHz": 1.74}, "O10": {"Vzz_1e21_V_per_m2": 9.49, "asymmetry": 0.53, "isotope": "17O", "quadrupole_coupling_size_MHz": 5.88, "highest_NQR_line_MHz": 1.68}, "O11": {"Vzz_1e21_V_per_m2": 9.61, "asymmetry": 0.46, "isotope": "17O", "quadrupole_coupling_size_MHz": 5.95, "highest_NQR_line_MHz": 1.72}, "O12": {"Vzz_1e21_V_per_m2": 9.57, "asymmetry": 0.04, "isotope": "17O", "quadrupole_coupling_size_MHz": 5.93, "highest_NQR_line_MHz": 1.78}, "O13": {"Vzz_1e21_V_per_m2": 9.87, "asymmetry": 0.06, "isotope": "17O", "quadrupole_coupling_size_MHz": 6.11, "highest_NQR_line_MHz": 1.83}, "O14": {"Vzz_1e21_V_per_m2": 9.57, "asymmetry": 0.6, "isotope": "17O", "quadrupole_coupling_size_MHz": 5.92, "highest_NQR_line_MHz": 1.67}, "O15": {"Vzz_1e21_V_per_m2": 9.71, "asymmetry": 0.6, "isotope": "17O", "quadrupole_coupling_size_MHz": 6.01, "highest_NQR_line_MHz": 1.7}, "O16": {"Vzz_1e21_V_per_m2": 9.61, "asymmetry": 0.04, "isotope": "17O", "quadrupole_coupling_size_MHz": 5.95, "highest_NQR_line_MHz": 1.78}, "O17": {"Vzz_1e21_V_per_m2": 9.79, "asymmetry": 0.11, "isotope": "17O", "quadrupole_coupling_size_MHz": 6.06, "highest_NQR_line_MHz": 1.81}, "O18": {"Vzz_1e21_V_per_m2": 9.53, "asymmetry": 0.63, "isotope": "17O", "quadrupole_coupling_size_MHz": 5.9, "highest_NQR_line_MHz": 1.66}, "O19": {"Vzz_1e21_V_per_m2": 9.55, "asymmetry": 0.62, "isotope": "17O", "quadrupole_coupling_size_MHz": 5.91, "highest_NQR_line_MHz": 1.67}, "O20": {"Vzz_1e21_V_per_m2": 9.64, "asymmetry": 0.05, "isotope": "17O", "quadrupole_coupling_size_MHz": 5.97, "highest_NQR_line_MHz": 1.79}, "O21": {"Vzz_1e21_V_per_m2": 9.68, "asymmetry": 0.04, "isotope": "17O", "quadrupole_coupling_size_MHz": 5.99, "highest_NQR_line_MHz": 1.8}, "O22": {"Vzz_1e21_V_per_m2": 9.53, "asymmetry": 0.63, "isotope": "17O", "quadrupole_coupling_size_MHz": 5.9, "highest_NQR_line_MHz": 1.66}, "O23": {"Vzz_1e21_V_per_m2": 9.58, "asymmetry": 0.6, "isotope": "17O", "quadrupole_coupling_size_MHz": 5.93, "highest_NQR_line_MHz": 1.68}, "O24": {"Vzz_1e21_V_per_m2": 9.37, "asymmetry": 0.04, "isotope": "17O", "quadrupole_coupling_size_MHz": 5.8, "highest_NQR_line_MHz": 1.74}}}, "structure": {"cell": {"a": 8.48, "b": 8.491, "c": 8.504, "alpha": 60.74, "beta": 60.89, "gamma": 60.86}, "sites": [["Ti", "1a", 0, 0, 0], ["Ti", "1a", 0.2125, 0.2138, 0.2124], ["Ti", "1a", 0.7085, 0.7093, 0.7087], ["V", "1a", 0.3535, 0.3537, 0.3524], ["V", "1a", 0.4955, 0.4934, 0.4932], ["V", "1a", 0.8545, 0.8544, 0.8542], ["P", "1a", 0.1049, 0.8109, 0.4009], ["P", "1a", 0.3084, 0.6076, 0.8925], ["P", "1a", 0.4011, 0.1051, 0.8105], ["P", "1a", 0.6066, 0.8928, 0.3087], ["P", "1a", 0.8102, 0.401, 0.1034], ["P", "1a", 0.8927, 0.3095, 0.6066], ["O", "1a", 0.0343, 0.8645, 0.2394], ["O", "1a", 0.0871, 0.303, 0.4482], ["O", "1a", 0.1121, 0.7696, 0.9168], ["O", "1a", 0.1683, 0.9654, 0.3676], ["O", "1a", 0.2397, 0.0351, 0.8624], ["O", "1a", 0.2632, 0.616, 0.4068], ["O", "1a", 0.3018, 0.4489, 0.0876], ["O", "1a", 0.3422, 0.5482, 0.7364], ["O", "1a", 0.3682, 0.1678, 0.9648], ["O", "1a", 0.4081, 0.2636, 0.6151], ["O", "1a", 0.4481, 0.0874, 0.3021], ["O", "1a", 0.4682, 0.6795, 0.8425], ["O", "1a", 0.5463, 0.7358, 0.3423], ["O", "1a", 0.5967, 0.9427, 0.7886], ["O", "1a", 0.6155, 0.4066, 0.2601], ["O", "1a", 0.6788, 0.8417, 0.468], ["O", "1a", 0.7369, 0.3446, 0.5434], ["O", "1a", 0.7686, 0.9157, 0.1131], ["O", "1a", 0.7901, 0.5967, 0.9405], ["O", "1a", 0.8416, 0.4689, 0.6782], ["O", "1a", 0.8644, 0.2401, 0.0321], ["O", "1a", 0.9142, 0.1137, 0.7687], ["O", "1a", 0.9422, 0.7898, 0.5958], ["O", "1a", 0.9648, 0.368, 0.1669]], "relaxed_in": "r²SCAN+U (U = 1.4 eV on Ti and 1 eV on V)", "starting_structure": "a calculated one from the Materials Project"}, "ground_state": {"method": "r²SCAN+U", "program": "dft", "energy_above_hull_meV_per_atom": 10, "magnetic_order": "ferrimagnetic", "kind_of_order_is_decided_in_this_method": false}, "notes_on_the_results": {"notes": ["By Löwdin's projections, V1's d orbitals hold 3.47 electrons, and dxy + dx²−y² − (dxz + dyz)/2 − dz² is +0.10, with z along the axis of Vzz; V2's d orbitals hold 3.16 electrons, and dxy + dx²−y² − (dxz + dyz)/2 − dz² is +0.48, with z along the axis of Vzz; V3's d orbitals hold 3.44 electrons, and dxy + dx²−y² − (dxz + dyz)/2 − dz² is +0.17, with z along the axis of Vzz. These counts move charge from anions to cations, so they compare only between sites with like neighbours, and to about 0.03 electron. A positive imbalance makes Vzz more positive, but uneven p orbitals, which aren't counted, often outweigh it.", "Where the asymmetry is near 1, Vzz's sign and axis say little.", "The remaining notes are on the crystal's structure and ground state.", "The crystal's structure is within 0.1 Å of space group R3.", "The crystal's relaxation began in space group R3 with 36 atoms in the primitive cell, and didn't keep that symmetry.", "The magnetic order is undecided, since the lowest states are too close to rank with confidence.", "The electrons with a U may settle in several states, and this is the lowest that a search found in this cell."]}, "run_times": {"this_property": ["r²SCAN+U single point with electric field gradients (36 atoms, 108 k-points, spin-polarised): 3.5 min on 16 vCPUs (AMD EPYC).", "r²SCAN+U single point (36 atoms, 108 k-points, spin-polarised): 3.7 min on 16 vCPUs (AMD EPYC).", "Together these used 1.9 vCPU-hours."]}}